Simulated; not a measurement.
{"material": "amorphous Sm₀.₉Sr₀.₁O₀.₈₈N₀.₃₈ on GaN", "family": "amorphous insulators on GaN and silicon carbide", "design": {"channel": "GaN", "host": "Sm", "guest": "Sr", "share": 0.1, "nitrogen": 0.3}, "what": "one periodic stack of partly crystallised Sm₀.₉Sr₀.₁O₀.₈₈N₀.₃₈ and GaN(0001), with two interfaces", "formula": "Ga120Sm42Sr5H18N140O47", "method": "Quenched from the melt with the learned potential PET-MAD, and partly relaxed in r²SCAN (our DFT code) with the channel's inner planes held. The barriers use this stack's line-up, HSE06 edges for the channel, and dielectric-dependent PBE0 edges for the vibrating glass. The channel is two mirrored halves, whose backs are capped with hydrogen and face each other across a gap.", "check_against_measurements": {"summary": "Barriers for holes were compared with 18 photoemission values from three groups, mostly of simple oxides on GaN. A change of insulator within one group's values was 0.63 eV off, against 1.03 eV for predicting no change, but among the metal oxides alone it was hardly better than predicting no change. Barriers for electrons failed the same check (1.6 eV off, no better than no change), and oxynitrides, the interface's own dipole and the other properties are unchecked.", "properties": {"barrier for holes": {"bar": "missed, with an error in a change of 0.63 eV, where 0.5 was allowed and predicting no change gives 1.03", "least_change_taken_as_resolved": "0.65 eV"}}, "failed": {"barrier for electrons": "an error in a change of 1.63 eV, against a bar of 0.50 and 1.60 for predicting no change"}}, "known_limit": "Against 12 measured cases on GaN and SiC, ten of this method's conduction edges were within about 0.8 eV, as often high as low. MgO's was about 3 eV too low, and that of an oxide of Al and Ti 1.5 eV too high. So a change in the barrier for electrons between insulators was no better than predicting none. Where our DFT code holds a lanthanide's 4f shell in the core, it uses pslibrary's PAW files with an added f projector. That projector was set by agreement with VASP, so a repeat in VASP isn't wholly independent.", "caveats": ["The learned potential treated Sm as Y. DFT has Sm with its 4f shell in the core, so the edges leave out any 4f levels.", "By our own rule, a cell is partly crystallised if its cations' strongest Bragg peak is over half a perfect crystal's. Glassy ones have 0.15 to 0.4 of it, and some lie between.", "The hybrid's gaps of these glasses can miss those of real films by about 2 eV either way. Silica's is 9.9 eV against a measured 8.9 (Afanas'ev and Stesmans, 2000), and MgO's barriers on GaN are 2.3 eV for holes and 0.1 for electrons, against a measured 1.2 and 2.8 (Supardan and colleagues, 2019)."], "caution": "Some of these results are doubtful; see the notes after them.", "quench_ps": 13.8, "partly_crystallised": true, "strongest_bragg_peak_of_the_cations": 0.573, "barriers_ev": {"electrons": 0.261, "holes": -0.275}, "r2scan_gap_at_one_k_point_ev": 0.044, "largest_force_left_ev_angstrom": 0.192, "structure_from_learned_potential": {"lattice_angstrom": [[9.567, 5.524, 0.0], [-9.567, 5.524, 0.0], [0.0, 0.0, 48.489]], "sites_fractional": [["Ga", 0.0042, 0.4997, 0.5815], ["Ga", 0.1619, 0.8286, 0.5826], ["Ga", 0.0146, 0.0244, 0.5771], ["Ga", 0.1537, 0.3167, 0.5799], ["Ga", 0.3416, 0.6725, 0.5791], ["Ga", 0.3411, 0.1656, 0.5819], ["Ga", 0.4883, 0.4953, 0.5782], ["Ga", 0.6722, 0.8395, 0.5827], ["Ga", 0.5016, 0.0033, 0.5811], ["Ga", 0.6731, 0.3434, 0.57], ["Ga", 0.8338, 0.6806, 0.5764], ["Ga", 0.8369, 0.1674, 0.5716], ["N", 0.1683, 0.6663, 0.5666], ["N", 0.3335, 0.9966, 0.5674], ["N", 0.1846, 0.174, 0.5637], ["N", 0.3211, 0.4943, 0.5664], ["N", 0.5085, 0.8418, 0.5664], ["N", 0.5015, 0.3345, 0.5653], ["N", 0.6577, 0.6664, 0.5659], ["N", 0.8363, 0.0008, 0.5646], ["N", 0.6691, 0.1711, 0.5659], ["N", 0.8415, 0.5111, 0.5658], ["N", 0.0056, 0.8469, 0.566], ["N", 0.0006, 0.3356, 0.5645], ["Ga", 0.1677, 0.6676, 0.5261], ["Ga", 0.3324, 0.999, 0.5265], ["Ga", 0.1695, 0.1679, 0.5243], ["Ga", 0.3308, 0.4994, 0.5256], ["Ga", 0.5014, 0.8343, 0.5259], ["Ga", 0.4966, 0.3329, 0.5243], ["Ga", 0.6645, 0.6669, 0.5254], ["Ga", 0.833, 0.997, 0.5241], ["Ga", 0.6649, 0.1645, 0.5235], ["Ga", 0.8377, 0.504, 0.5242], ["Ga", 0.0029, 0.8363, 0.5253], ["Ga", 0.0027, 0.336, 0.5241], ["N", 0.0, 0.5, 0.5119], ["N", 0.1667, 0.8333, 0.5119], ["N", 0.0, 0.0, 0.5119], ["N", 0.1667, 0.3333, 0.5119], ["N", 0.3333, 0.6667, 0.5119], ["N", 0.3333, 0.1667, 0.5119], ["N", 0.5, 0.5, 0.5119], ["N", 0.6667, 0.8333, 0.5119], ["N", 0.5, 0.0, 0.5119], ["N", 0.6667, 0.3333, 0.5119], ["N", 0.8333, 0.6667, 0.5119], ["N", 0.8333, 0.1667, 0.5119], ["Ga", 0.0, 0.5, 0.4715], ["Ga", 0.1667, 0.8333, 0.4715], ["Ga", 0.0, 0.0, 0.4715], ["Ga", 0.1667, 0.3333, 0.4715], ["Ga", 0.3333, 0.6667, 0.4715], ["Ga", 0.3333, 0.1667, 0.4715], ["Ga", 0.5, 0.5, 0.4715], ["Ga", 0.6667, 0.8333, 0.4715], ["Ga", 0.5, 0.0, 0.4715], ["Ga", 0.6667, 0.3333, 0.4715], ["Ga", 0.8333, 0.6667, 0.4715], ["Ga", 0.8333, 0.1667, 0.4715], ["N", 0.1667, 0.6667, 0.4583], ["N", 0.3333, 1.0, 0.4583], ["N", 0.1667, 0.1667, 0.4583], ["N", 0.3333, 0.5, 0.4583], ["N", 0.5, 0.8333, 0.4583], ["N", 0.5, 0.3333, 0.4583], ["N", 0.6667, 0.6667, 0.4583], ["N", 0.8333, 1.0, 0.4583], ["N", 0.6667, 0.1667, 0.4583], ["N", 0.8333, 0.5, 0.4583], ["N", 0.0, 0.8333, 0.4583], ["N", 1.0, 0.3333, 0.4583], ["Ga", 0.1667, 0.6667, 0.4179], ["Ga", 0.3333, 1.0, 0.4179], ["Ga", 0.1667, 0.1667, 0.4179], ["Ga", 0.3333, 0.5, 0.4179], ["Ga", 0.5, 0.8333, 0.4179], ["Ga", 0.5, 0.3333, 0.4179], ["Ga", 0.6667, 0.6667, 0.4179], ["Ga", 0.8333, 1.0, 0.4179], ["Ga", 0.6667, 0.1667, 0.4179], ["Ga", 0.8333, 0.5, 0.4179], ["Ga", 0.0, 0.8333, 0.4179], ["Ga", 1.0, 0.3333, 0.4179], ["N", 0.0, 0.5, 0.4047], ["N", 0.1667, 0.8333, 0.4047], ["N", 0.0, 0.0, 0.4047], ["N", 0.1667, 0.3333, 0.4047], ["N", 0.3333, 0.6667, 0.4047], ["N", 0.3333, 0.1667, 0.4047], ["N", 0.5, 0.5, 0.4047], ["N", 0.6667, 0.8333, 0.4047], ["N", 0.5, 0.0, 0.4047], ["N", 0.6667, 0.3333, 0.4047], ["N", 0.8333, 0.6667, 0.4047], ["N", 0.8333, 0.1667, 0.4047], ["Ga", 0.0, 0.5, 0.3644], ["Ga", 0.1667, 0.8333, 0.3644], ["Ga", 0.0, 0.0, 0.3644], ["Ga", 0.1667, 0.3333, 0.3644], ["Ga", 0.3333, 0.6667, 0.3644], ["Ga", 0.3333, 0.1667, 0.3644], ["Ga", 0.5, 0.5, 0.3644], ["Ga", 0.6667, 0.8333, 0.3644], ["Ga", 0.5, 0.0, 0.3644], ["Ga", 0.6667, 0.3333, 0.3644], ["Ga", 0.8333, 0.6667, 0.3644], ["Ga", 0.8333, 0.1667, 0.3644], ["N", 0.1667, 0.6667, 0.3512], ["N", 0.3333, 1.0, 0.3512], ["N", 0.1667, 0.1667, 0.3512], ["N", 0.3333, 0.5, 0.3512], ["N", 0.5, 0.8333, 0.3512], ["N", 0.5, 0.3333, 0.3512], ["N", 0.6667, 0.6667, 0.3512], ["N", 0.8333, 1.0, 0.3512], ["N", 0.6667, 0.1667, 0.3512], ["N", 0.8333, 0.5, 0.3512], ["N", 0.0, 0.8333, 0.3512], ["N", 1.0, 0.3333, 0.3512], ["H", 0.3333, 1.0, 0.3302], ["H", 0.1667, 0.1667, 0.3302], ["H", 0.3333, 0.5, 0.3302], ["H", 0.5, 0.8333, 0.3302], ["H", 0.6667, 0.6667, 0.3302], ["H", 0.6667, 0.1667, 0.3302], ["H", 0.8333, 0.5, 0.3302], ["H", 0.0, 0.8333, 0.3302], ["H", 1.0, 0.3333, 0.3302], ["Ga", 0.9989, 0.4994, 0.009], ["Ga", 0.1723, 0.8283, 0.9972], ["Ga", 0.0017, 0.9974, 1.0], ["Ga", 0.1674, 0.3319, 0.9988], ["Ga", 0.3563, 0.6662, 0.0003], ["Ga", 0.3337, 0.1772, 0.9986], ["Ga", 0.5079, 0.5151, 0.0039], ["Ga", 0.6495, 0.8128, 0.0], ["Ga", 0.4994, 0.9993, 0.9976], ["Ga", 0.6667, 0.3336, 0.9977], ["Ga", 0.8331, 0.6635, 0.9971], ["Ga", 0.826, 0.1595, 0.0067], ["N", 0.1767, 0.6622, 0.0113], ["N", 0.333, 0.0037, 0.0104], ["N", 0.1635, 0.1667, 0.0131], ["N", 0.3289, 0.492, 0.015], ["N", 0.5014, 0.8406, 0.0147], ["N", 0.5029, 0.3402, 0.0127], ["N", 0.6783, 0.67, 0.0157], ["N", 0.8263, 0.9899, 0.0106], ["N", 0.6627, 0.1647, 0.0134], ["N", 0.8322, 0.4988, 0.0138], ["N", 0.0048, 0.8299, 0.0116], ["N", 0.9977, 0.3282, 0.0125], ["Ga", 0.1711, 0.6697, 0.054], ["Ga", 0.3335, 0.0009, 0.0522], ["Ga", 0.1672, 0.1668, 0.0534], ["Ga", 0.3325, 0.4988, 0.0547], ["Ga", 0.5007, 0.8354, 0.0542], ["Ga", 0.5, 0.3336, 0.0533], ["Ga", 0.6689, 0.6674, 0.0549], ["Ga", 0.8324, 0.9961, 0.0538], ["Ga", 0.6635, 0.1662, 0.054], ["Ga", 0.8297, 0.5001, 0.0543], ["Ga", 0.0004, 0.8318, 0.0525], ["Ga", 0.0015, 0.3321, 0.0552], ["N", 0.0, 0.5, 0.0668], ["N", 0.1667, 0.8333, 0.0668], ["N", 0.0, 0.0, 0.0668], ["N", 0.1667, 0.3333, 0.0668], ["N", 0.3333, 0.6667, 0.0668], ["N", 0.3333, 0.1667, 0.0668], ["N", 0.5, 0.5, 0.0668], ["N", 0.6667, 0.8333, 0.0668], ["N", 0.5, 0.0, 0.0668], ["N", 0.6667, 0.3333, 0.0668], ["N", 0.8333, 0.6667, 0.0668], ["N", 0.8333, 0.1667, 0.0668], ["Ga", 0.0, 0.5, 0.1071], ["Ga", 0.1667, 0.8333, 0.1071], ["Ga", 0.0, 0.0, 0.1071], ["Ga", 0.1667, 0.3333, 0.1071], ["Ga", 0.3333, 0.6667, 0.1071], ["Ga", 0.3333, 0.1667, 0.1071], ["Ga", 0.5, 0.5, 0.1071], ["Ga", 0.6667, 0.8333, 0.1071], ["Ga", 0.5, 0.0, 0.1071], ["Ga", 0.6667, 0.3333, 0.1071], ["Ga", 0.8333, 0.6667, 0.1071], ["Ga", 0.8333, 0.1667, 0.1071], ["N", 0.1667, 0.6667, 0.1203], ["N", 0.3333, 1.0, 0.1203], ["N", 0.1667, 0.1667, 0.1203], ["N", 0.3333, 0.5, 0.1203], ["N", 0.5, 0.8333, 0.1203], ["N", 0.5, 0.3333, 0.1203], ["N", 0.6667, 0.6667, 0.1203], ["N", 0.8333, 1.0, 0.1203], ["N", 0.6667, 0.1667, 0.1203], ["N", 0.8333, 0.5, 0.1203], ["N", 0.0, 0.8333, 0.1203], ["N", 1.0, 0.3333, 0.1203], ["Ga", 0.1667, 0.6667, 0.1607], ["Ga", 0.3333, 1.0, 0.1607], ["Ga", 0.1667, 0.1667, 0.1607], ["Ga", 0.3333, 0.5, 0.1607], ["Ga", 0.5, 0.8333, 0.1607], ["Ga", 0.5, 0.3333, 0.1607], ["Ga", 0.6667, 0.6667, 0.1607], ["Ga", 0.8333, 1.0, 0.1607], ["Ga", 0.6667, 0.1667, 0.1607], ["Ga", 0.8333, 0.5, 0.1607], ["Ga", 0.0, 0.8333, 0.1607], ["Ga", 1.0, 0.3333, 0.1607], ["N", 0.0, 0.5, 0.1739], ["N", 0.1667, 0.8333, 0.1739], ["N", 0.0, 0.0, 0.1739], ["N", 0.1667, 0.3333, 0.1739], ["N", 0.3333, 0.6667, 0.1739], ["N", 0.3333, 0.1667, 0.1739], ["N", 0.5, 0.5, 0.1739], ["N", 0.6667, 0.8333, 0.1739], ["N", 0.5, 0.0, 0.1739], ["N", 0.6667, 0.3333, 0.1739], ["N", 0.8333, 0.6667, 0.1739], ["N", 0.8333, 0.1667, 0.1739], ["Ga", 0.0, 0.5, 0.2142], ["Ga", 0.1667, 0.8333, 0.2142], ["Ga", 0.0, 0.0, 0.2142], ["Ga", 0.1667, 0.3333, 0.2142], ["Ga", 0.3333, 0.6667, 0.2142], ["Ga", 0.3333, 0.1667, 0.2142], ["Ga", 0.5, 0.5, 0.2142], ["Ga", 0.6667, 0.8333, 0.2142], ["Ga", 0.5, 0.0, 0.2142], ["Ga", 0.6667, 0.3333, 0.2142], ["Ga", 0.8333, 0.6667, 0.2142], ["Ga", 0.8333, 0.1667, 0.2142], ["N", 0.1667, 0.6667, 0.2274], ["N", 0.3333, 1.0, 0.2274], ["N", 0.1667, 0.1667, 0.2274], ["N", 0.3333, 0.5, 0.2274], ["N", 0.5, 0.8333, 0.2274], ["N", 0.5, 0.3333, 0.2274], ["N", 0.6667, 0.6667, 0.2274], ["N", 0.8333, 1.0, 0.2274], ["N", 0.6667, 0.1667, 0.2274], ["N", 0.8333, 0.5, 0.2274], ["N", 0.0, 0.8333, 0.2274], ["N", 1.0, 0.3333, 0.2274], ["H", 0.3333, 1.0, 0.2485], ["H", 0.1667, 0.1667, 0.2485], ["H", 0.3333, 0.5, 0.2485], ["H", 0.5, 0.8333, 0.2485], ["H", 0.6667, 0.6667, 0.2485], ["H", 0.6667, 0.1667, 0.2485], ["H", 0.8333, 0.5, 0.2485], ["H", 0.0, 0.8333, 0.2485], ["H", 1.0, 0.3333, 0.2485], ["N", 0.8162, 0.6539, 0.9589], ["Sm", 0.8097, 0.0545, 0.764], ["Sm", 0.3822, 0.8428, 0.7092], ["O", 0.3363, 0.2189, 0.9608], ["Sm", 0.0292, 0.8215, 0.6989], ["O", 0.5428, 0.6787, 0.675], ["Sm", 0.2126, 0.0005, 0.8706], ["N", 0.1338, 0.7916, 0.6211], ["O", 0.4482, 0.4698, 0.6159], ["O", 0.1059, 0.5015, 0.849], ["N", 0.6613, 0.3111, 0.9604], ["O", 0.6005, 0.9426, 0.6899], ["O", 0.1773, 0.3599, 0.9604], ["Sm", 0.7336, 0.8424, 0.6974], ["Sm", 0.524, 0.5896, 0.8314], ["O", 0.0374, 0.6455, 0.6772], ["N", 0.3662, 0.1744, 0.6208], ["N", 0.6053, 0.0923, 0.809], ["Sm", 0.9308, 0.2979, 0.8209], ["N", 0.3681, 0.4726, 0.7938], ["O", 0.095, 0.0692, 0.8485], ["Sm", 0.3812, 0.5109, 0.7045], ["N", 0.9035, 0.2645, 0.7294], ["Sm", 0.4775, 0.1527, 0.939], ["O", 0.6246, 0.4794, 0.8466], ["N", 0.9866, 0.4642, 0.62], ["O", 0.9194, 0.5537, 0.7319], ["O", 0.3313, 0.8176, 0.666], ["Sr", 0.1208, 0.7104, 0.7619], ["Sm", 0.1565, 0.3816, 0.766], ["O", 0.4433, 0.7368, 0.8428], ["O", 0.8364, 0.1184, 0.8501], ["Sm", 0.038, 0.1753, 0.7036], ["O", 0.8807, 0.0606, 0.6706], ["O", 0.3125, 0.5752, 0.9166], ["O", 0.3437, 0.8107, 0.7873], ["O", 0.9222, 0.0018, 0.7321], ["Sm", 0.7358, 0.4728, 0.9308], ["O", 0.7805, 0.284, 0.6676], ["Sm", 0.4803, 0.718, 0.7659], ["O", 0.616, 0.2538, 0.902], ["N", 0.2611, 0.6159, 0.7262], ["Sm", 0.5412, 0.8814, 0.6447], ["O", 0.6838, 0.4668, 0.7819], ["Sr", 0.1114, 0.5449, 0.9427], ["O", 0.7465, 0.8237, 0.8532], ["O", 0.7336, 0.0215, 0.904], ["O", 0.8294, 0.7068, 0.6135], ["O", 0.5336, 0.0417, 0.6194], ["Sm", 0.3473, 0.1653, 0.7038], ["Sr", 0.6945, 0.4986, 0.701], ["Sm", 0.404, 0.4835, 0.9445], ["Sm", 0.8121, 0.3748, 0.76], ["Sm", 0.6455, 0.9276, 0.8303], ["N", 0.5446, 0.5899, 0.7379], ["Sm", 0.258, 0.2385, 0.8206], ["O", 0.8262, 0.7335, 0.7193], ["Sm", 0.2057, 0.4404, 0.8806], ["N", 0.0541, 0.1767, 0.613], ["Sr", 0.9303, 0.8878, 0.8186], ["O", 0.0189, 0.0093, 0.9619], ["O", 0.0345, 0.9423, 0.9037], ["O", 0.4819, 0.1181, 0.6771], ["Sm", 0.4869, 0.3336, 0.8794], ["Sr", 0.5455, 0.8429, 0.9296], ["O", 0.1219, 0.3832, 0.6728], ["N", 0.0023, 0.8366, 0.7758], ["Sm", 0.2803, 0.9758, 0.6456], ["Sm", 0.1955, 0.6379, 0.6399], ["O", 0.9319, 0.4883, 0.9061], ["Sm", 0.1245, 0.0536, 0.7607], ["Sm", 0.6279, 0.3097, 0.821], ["Sm", 0.4702, 0.0424, 0.7722], ["O", 0.2543, 0.9366, 0.7275], ["O", 0.5855, 0.2576, 0.7327], ["Sm", 0.5859, 0.251, 0.642], ["O", 0.3459, 0.4069, 0.8562], ["N", 0.7046, 0.8638, 0.6213], ["Sm", 0.467, 0.3869, 0.7625], ["O", 0.0261, 0.4666, 0.786], ["N", 0.2462, 0.2767, 0.7324], ["Sm", 0.9277, 0.949, 0.638], ["N", 0.5033, 0.6683, 0.9729], ["O", 0.158, 0.7824, 0.9595], ["N", 0.6886, 0.8299, 0.7901], ["N", 0.8085, 0.3608, 0.8479], ["Sm", 0.2851, 0.2943, 0.6402], ["O", 0.136, 0.7823, 0.8509], ["O", 0.3942, 0.1735, 0.8455], ["Sm", 0.9101, 0.6081, 0.6389], ["Sm", 0.7828, 0.6984, 0.7622], ["Sm", 0.7914, 0.2316, 0.8876], ["Sm", 0.8917, 0.0015, 0.8797], ["Sm", 0.2521, 0.7021, 0.8264], ["O", 0.0539, 0.2459, 0.8998], ["Sm", 0.0399, 0.4883, 0.7058], ["O", 0.5643, 0.9458, 0.745], ["O", 0.6893, 0.4755, 0.6504], ["O", 0.4938, 0.9818, 0.9594], ["Sm", 0.6839, 0.1572, 0.7035], ["Sm", 0.6262, 0.6323, 0.6374], ["O", 0.3793, 0.6979, 0.6172], ["Sm", 0.9496, 0.5636, 0.8639], ["O", 0.3149, 0.1534, 0.9055], ["O", 0.8506, 0.7747, 0.6673], ["N", 0.724, 0.1952, 0.7906], ["O", 0.5421, 0.4693, 0.9163], ["Sm", 0.9434, 0.2704, 0.6432], ["N", 0.0443, 0.1734, 0.7894], ["O", 0.4151, 0.3579, 0.6786], ["Sm", 0.1477, 0.1634, 0.9314], ["N", 0.1542, 0.0381, 0.6763], ["O", 0.348, 0.1662, 0.784], ["Sm", 0.0025, 0.8262, 0.9427]]}, "structure_after_r2scan": {"lattice_angstrom": [[9.567, 5.524, 0.0], [-9.567, 5.524, 0.0], [0.0, 0.0, 48.489]], "sites_fractional": [["Ga", 0.0015, 0.4993, 0.5795], ["Ga", 0.1614, 0.8255, 0.5814], ["Ga", 0.0067, 0.0185, 0.5754], ["Ga", 0.1495, 0.3192, 0.5769], ["Ga", 0.3419, 0.6702, 0.5784], ["Ga", 0.3296, 0.1587, 0.5799], ["Ga", 0.4859, 0.485, 0.5772], ["Ga", 0.668, 0.8394, 0.5808], ["Ga", 0.5034, 0.0077, 0.5799], ["Ga", 0.6764, 0.3384, 0.5751], ["Ga", 0.8313, 0.6801, 0.5769], ["Ga", 0.8523, 0.166, 0.5776], ["N", 0.1699, 0.6645, 0.5658], ["N", 0.3316, 0.9944, 0.5661], ["N", 0.1766, 0.1716, 0.5627], ["N", 0.3229, 0.4928, 0.5657], ["N", 0.5039, 0.8412, 0.5658], ["N", 0.501, 0.3256, 0.5652], ["N", 0.6535, 0.6619, 0.566], ["N", 0.8319, 0.9959, 0.5632], ["N", 0.6782, 0.1694, 0.5665], ["N", 0.8384, 0.5118, 0.5656], ["N", 0.0038, 0.8442, 0.5656], ["N", 0.998, 0.3371, 0.5627], ["Ga", 0.1674, 0.6667, 0.5258], ["Ga", 0.3326, 0.9985, 0.5261], ["Ga", 0.1688, 0.1676, 0.5236], ["Ga", 0.331, 0.4993, 0.5252], ["Ga", 0.5009, 0.8348, 0.5257], ["Ga", 0.499, 0.3317, 0.5247], ["Ga", 0.6643, 0.6667, 0.5255], ["Ga", 0.8322, 0.9988, 0.524], ["Ga", 0.668, 0.1655, 0.5252], ["Ga", 0.8353, 0.5023, 0.5249], ["Ga", 0.0021, 0.8355, 0.5253], ["Ga", 0.9999, 0.3343, 0.5238], ["N", 0.0, 0.5, 0.5119], ["N", 0.1667, 0.8333, 0.5119], ["N", 0.0, 0.0, 0.5119], ["N", 0.1667, 0.3333, 0.5119], ["N", 0.3333, 0.6667, 0.5119], ["N", 0.3333, 0.1667, 0.5119], ["N", 0.5, 0.5, 0.5119], ["N", 0.6667, 0.8333, 0.5119], ["N", 0.5, 0.0, 0.5119], ["N", 0.6667, 0.3333, 0.5119], ["N", 0.8333, 0.6667, 0.5119], ["N", 0.8333, 0.1667, 0.5119], ["Ga", 0.0, 0.5, 0.4715], ["Ga", 0.1667, 0.8333, 0.4715], ["Ga", 0.0, 0.0, 0.4715], ["Ga", 0.1667, 0.3333, 0.4715], ["Ga", 0.3333, 0.6667, 0.4715], ["Ga", 0.3333, 0.1667, 0.4715], ["Ga", 0.5, 0.5, 0.4715], ["Ga", 0.6667, 0.8333, 0.4715], ["Ga", 0.5, 0.0, 0.4715], ["Ga", 0.6667, 0.3333, 0.4715], ["Ga", 0.8333, 0.6667, 0.4715], ["Ga", 0.8333, 0.1667, 0.4715], ["N", 0.1667, 0.6667, 0.4583], ["N", 0.3333, 1.0, 0.4583], ["N", 0.1667, 0.1667, 0.4583], ["N", 0.3333, 0.5, 0.4583], ["N", 0.5, 0.8333, 0.4583], ["N", 0.5, 0.3333, 0.4583], ["N", 0.6667, 0.6667, 0.4583], ["N", 0.8333, 1.0, 0.4583], ["N", 0.6667, 0.1667, 0.4583], ["N", 0.8333, 0.5, 0.4583], ["N", 0.0, 0.8333, 0.4583], ["N", 1.0, 0.3333, 0.4583], ["Ga", 0.1667, 0.6667, 0.4179], ["Ga", 0.3333, 1.0, 0.4179], ["Ga", 0.1667, 0.1667, 0.4179], ["Ga", 0.3333, 0.5, 0.4179], ["Ga", 0.5, 0.8333, 0.4179], ["Ga", 0.5, 0.3333, 0.4179], ["Ga", 0.6667, 0.6667, 0.4179], ["Ga", 0.8333, 1.0, 0.4179], ["Ga", 0.6667, 0.1667, 0.4179], ["Ga", 0.8333, 0.5, 0.4179], ["Ga", 0.0, 0.8333, 0.4179], ["Ga", 1.0, 0.3333, 0.4179], ["N", 0.0, 0.5, 0.4047], ["N", 0.1667, 0.8333, 0.4047], ["N", 0.0, 0.0, 0.4047], ["N", 0.1667, 0.3333, 0.4047], ["N", 0.3333, 0.6667, 0.4047], ["N", 0.3333, 0.1667, 0.4047], ["N", 0.5, 0.5, 0.4047], ["N", 0.6667, 0.8333, 0.4047], ["N", 0.5, 0.0, 0.4047], ["N", 0.6667, 0.3333, 0.4047], ["N", 0.8333, 0.6667, 0.4047], ["N", 0.8333, 0.1667, 0.4047], ["Ga", 0.0, 0.5, 0.3644], ["Ga", 0.1667, 0.8333, 0.3644], ["Ga", 0.0, 0.0, 0.3644], ["Ga", 0.1667, 0.3333, 0.3644], ["Ga", 0.3333, 0.6667, 0.3644], ["Ga", 0.3333, 0.1667, 0.3644], ["Ga", 0.5, 0.5, 0.3644], ["Ga", 0.6667, 0.8333, 0.3644], ["Ga", 0.5, 0.0, 0.3644], ["Ga", 0.6667, 0.3333, 0.3644], ["Ga", 0.8333, 0.6667, 0.3644], ["Ga", 0.8333, 0.1667, 0.3644], ["N", 0.1667, 0.6667, 0.3512], ["N", 0.3333, 1.0, 0.3512], ["N", 0.1667, 0.1667, 0.3512], ["N", 0.3333, 0.5, 0.3512], ["N", 0.5, 0.8333, 0.3512], ["N", 0.5, 0.3333, 0.3512], ["N", 0.6667, 0.6667, 0.3512], ["N", 0.8333, 1.0, 0.3512], ["N", 0.6667, 0.1667, 0.3512], ["N", 0.8333, 0.5, 0.3512], ["N", 0.0, 0.8333, 0.3512], ["N", 1.0, 0.3333, 0.3512], ["H", 0.3333, 1.0, 0.3302], ["H", 0.1667, 0.1667, 0.3302], ["H", 0.3333, 0.5, 0.3302], ["H", 0.5, 0.8333, 0.3302], ["H", 0.6667, 0.6667, 0.3302], ["H", 0.6667, 0.1667, 0.3302], ["H", 0.8333, 0.5, 0.3302], ["H", 0.0, 0.8333, 0.3302], ["H", 1.0, 0.3333, 0.3302], ["Ga", 0.9921, 0.4969, 0.9978], ["Ga", 0.1751, 0.8275, 0.9975], ["Ga", 0.9981, 0.9991, 0.0003], ["Ga", 0.1621, 0.3334, 0.9992], ["Ga", 0.3508, 0.6669, 0.0011], ["Ga", 0.3308, 0.1782, 0.9993], ["Ga", 0.5061, 0.5171, 0.005], ["Ga", 0.6483, 0.8136, 0.0007], ["Ga", 0.5002, 0.9988, 0.9997], ["Ga", 0.6641, 0.3339, 0.9993], ["Ga", 0.828, 0.6599, 0.9986], ["Ga", 0.8274, 0.1633, 0.0062], ["N", 0.1748, 0.663, 0.012], ["N", 0.3333, 0.0062, 0.011], ["N", 0.1608, 0.1674, 0.0133], ["N", 0.3264, 0.4922, 0.0152], ["N", 0.5004, 0.8392, 0.0158], ["N", 0.4987, 0.3407, 0.0134], ["N", 0.6763, 0.6713, 0.0167], ["N", 0.8237, 0.9907, 0.0114], ["N", 0.6626, 0.1652, 0.0142], ["N", 0.8307, 0.4978, 0.014], ["N", 0.0047, 0.8315, 0.011], ["N", 0.9963, 0.33, 0.0133], ["Ga", 0.1678, 0.6662, 0.0526], ["Ga", 0.3328, 0.0005, 0.0523], ["Ga", 0.1666, 0.1674, 0.0533], ["Ga", 0.3315, 0.4989, 0.0547], ["Ga", 0.4998, 0.8344, 0.0547], ["Ga", 0.5, 0.3339, 0.0535], ["Ga", 0.6691, 0.6676, 0.0554], ["Ga", 0.8318, 0.9971, 0.0535], ["Ga", 0.6645, 0.1664, 0.0542], ["Ga", 0.8332, 0.5001, 0.0534], ["Ga", 0.0006, 0.8318, 0.0521], ["Ga", 0.0013, 0.335, 0.0539], ["N", 0.0, 0.5, 0.0668], ["N", 0.1667, 0.8333, 0.0668], ["N", 0.0, 0.0, 0.0668], ["N", 0.1667, 0.3333, 0.0668], ["N", 0.3333, 0.6667, 0.0668], ["N", 0.3333, 0.1667, 0.0668], ["N", 0.5, 0.5, 0.0668], ["N", 0.6667, 0.8333, 0.0668], ["N", 0.5, 0.0, 0.0668], ["N", 0.6667, 0.3333, 0.0668], ["N", 0.8333, 0.6667, 0.0668], ["N", 0.8333, 0.1667, 0.0668], ["Ga", 0.0, 0.5, 0.1071], ["Ga", 0.1667, 0.8333, 0.1071], ["Ga", 0.0, 0.0, 0.1071], ["Ga", 0.1667, 0.3333, 0.1071], ["Ga", 0.3333, 0.6667, 0.1071], ["Ga", 0.3333, 0.1667, 0.1071], ["Ga", 0.5, 0.5, 0.1071], ["Ga", 0.6667, 0.8333, 0.1071], ["Ga", 0.5, 0.0, 0.1071], ["Ga", 0.6667, 0.3333, 0.1071], ["Ga", 0.8333, 0.6667, 0.1071], ["Ga", 0.8333, 0.1667, 0.1071], ["N", 0.1667, 0.6667, 0.1203], ["N", 0.3333, 1.0, 0.1203], ["N", 0.1667, 0.1667, 0.1203], ["N", 0.3333, 0.5, 0.1203], ["N", 0.5, 0.8333, 0.1203], ["N", 0.5, 0.3333, 0.1203], ["N", 0.6667, 0.6667, 0.1203], ["N", 0.8333, 1.0, 0.1203], ["N", 0.6667, 0.1667, 0.1203], ["N", 0.8333, 0.5, 0.1203], ["N", 0.0, 0.8333, 0.1203], ["N", 1.0, 0.3333, 0.1203], ["Ga", 0.1667, 0.6667, 0.1607], ["Ga", 0.3333, 1.0, 0.1607], ["Ga", 0.1667, 0.1667, 0.1607], ["Ga", 0.3333, 0.5, 0.1607], ["Ga", 0.5, 0.8333, 0.1607], ["Ga", 0.5, 0.3333, 0.1607], ["Ga", 0.6667, 0.6667, 0.1607], ["Ga", 0.8333, 1.0, 0.1607], ["Ga", 0.6667, 0.1667, 0.1607], ["Ga", 0.8333, 0.5, 0.1607], ["Ga", 0.0, 0.8333, 0.1607], ["Ga", 1.0, 0.3333, 0.1607], ["N", 0.0, 0.5, 0.1739], ["N", 0.1667, 0.8333, 0.1739], ["N", 0.0, 0.0, 0.1739], ["N", 0.1667, 0.3333, 0.1739], ["N", 0.3333, 0.6667, 0.1739], ["N", 0.3333, 0.1667, 0.1739], ["N", 0.5, 0.5, 0.1739], ["N", 0.6667, 0.8333, 0.1739], ["N", 0.5, 0.0, 0.1739], ["N", 0.6667, 0.3333, 0.1739], ["N", 0.8333, 0.6667, 0.1739], ["N", 0.8333, 0.1667, 0.1739], ["Ga", 0.0, 0.5, 0.2142], ["Ga", 0.1667, 0.8333, 0.2142], ["Ga", 0.0, 0.0, 0.2142], ["Ga", 0.1667, 0.3333, 0.2142], ["Ga", 0.3333, 0.6667, 0.2142], ["Ga", 0.3333, 0.1667, 0.2142], ["Ga", 0.5, 0.5, 0.2142], ["Ga", 0.6667, 0.8333, 0.2142], ["Ga", 0.5, 0.0, 0.2142], ["Ga", 0.6667, 0.3333, 0.2142], ["Ga", 0.8333, 0.6667, 0.2142], ["Ga", 0.8333, 0.1667, 0.2142], ["N", 0.1667, 0.6667, 0.2274], ["N", 0.3333, 1.0, 0.2274], ["N", 0.1667, 0.1667, 0.2274], ["N", 0.3333, 0.5, 0.2274], ["N", 0.5, 0.8333, 0.2274], ["N", 0.5, 0.3333, 0.2274], ["N", 0.6667, 0.6667, 0.2274], ["N", 0.8333, 1.0, 0.2274], ["N", 0.6667, 0.1667, 0.2274], ["N", 0.8333, 0.5, 0.2274], ["N", 0.0, 0.8333, 0.2274], ["N", 1.0, 0.3333, 0.2274], ["H", 0.3333, 1.0, 0.2485], ["H", 0.1667, 0.1667, 0.2485], ["H", 0.3333, 0.5, 0.2485], ["H", 0.5, 0.8333, 0.2485], ["H", 0.6667, 0.6667, 0.2485], ["H", 0.6667, 0.1667, 0.2485], ["H", 0.8333, 0.5, 0.2485], ["H", 0.0, 0.8333, 0.2485], ["H", 1.0, 0.3333, 0.2485], ["N", 0.8007, 0.6522, 0.9606], ["Sm", 0.782, 0.0453, 0.7659], ["Sm", 0.3597, 0.8296, 0.7096], ["O", 0.3266, 0.2153, 0.9617], ["Sm", 0.003, 0.8163, 0.7009], ["O", 0.5069, 0.6742, 0.6734], ["Sm", 0.1935, 0.9733, 0.8708], ["N", 0.1272, 0.7776, 0.6188], ["O", 0.4427, 0.4381, 0.6146], ["O", 0.0728, 0.4623, 0.8488], ["N", 0.6405, 0.2992, 0.9625], ["O", 0.5805, 0.9412, 0.6915], ["O", 0.1729, 0.3599, 0.9608], ["Sm", 0.693, 0.8171, 0.7009], ["Sm", 0.5298, 0.5862, 0.8313], ["O", 0.0355, 0.6618, 0.6768], ["N", 0.3053, 0.1453, 0.6184], ["N", 0.628, 0.0757, 0.8052], ["Sm", 0.9107, 0.2729, 0.8232], ["N", 0.3452, 0.4649, 0.7918], ["O", 0.0783, 0.0551, 0.8498], ["Sm", 0.3524, 0.4974, 0.7029], ["N", 0.8927, 0.2622, 0.7321], ["Sm", 0.4605, 0.1306, 0.9408], ["O", 0.6501, 0.4864, 0.8487], ["N", 0.9764, 0.4582, 0.6174], ["O", 0.9075, 0.558, 0.7319], ["O", 0.3226, 0.8121, 0.6649], ["Sr", 0.1066, 0.7089, 0.7616], ["Sm", 0.1315, 0.3755, 0.7648], ["O", 0.3954, 0.6933, 0.8453], ["O", 0.8177, 0.0874, 0.8525], ["Sm", 0.0122, 0.1605, 0.7025], ["O", 0.8423, 0.0587, 0.6689], ["O", 0.3289, 0.5913, 0.9175], ["O", 0.3244, 0.8035, 0.7876], ["O", 0.8979, 0.984, 0.7322], ["Sm", 0.7311, 0.4667, 0.933], ["O", 0.8039, 0.3369, 0.6754], ["Sm", 0.4502, 0.6963, 0.7674], ["O", 0.6082, 0.2319, 0.9043], ["N", 0.2358, 0.5998, 0.7273], ["Sm", 0.5414, 0.9035, 0.6453], ["O", 0.6618, 0.4606, 0.7846], ["Sr", 0.1098, 0.5419, 0.9393], ["O", 0.7096, 0.7893, 0.8538], ["O", 0.7325, 0.0072, 0.9085], ["O", 0.8248, 0.7159, 0.6136], ["O", 0.5193, 0.0545, 0.6177], ["Sm", 0.331, 0.1599, 0.7033], ["Sr", 0.6792, 0.4872, 0.6997], ["Sm", 0.4057, 0.4814, 0.9462], ["Sm", 0.8048, 0.3819, 0.7623], ["Sm", 0.6068, 0.9062, 0.8333], ["N", 0.5253, 0.5873, 0.7352], ["Sm", 0.2397, 0.2275, 0.8214], ["O", 0.8001, 0.7129, 0.7208], ["Sm", 0.2266, 0.4658, 0.8788], ["N", 0.011, 0.1725, 0.6073], ["Sr", 0.9081, 0.8891, 0.8194], ["O", 0.0008, 0.0118, 0.9621], ["O", 0.0163, 0.9086, 0.9025], ["O", 0.4773, 0.1227, 0.6745], ["Sm", 0.4845, 0.3135, 0.8806], ["Sr", 0.5363, 0.8304, 0.9326], ["O", 0.1069, 0.3755, 0.6691], ["N", 0.9859, 0.8262, 0.7786], ["Sm", 0.2521, 0.9598, 0.6459], ["Sm", 0.194, 0.6227, 0.6395], ["O", 0.9157, 0.4839, 0.9048], ["Sm", 0.104, 0.0412, 0.7609], ["Sm", 0.6033, 0.2887, 0.8216], ["Sm", 0.4496, 0.0308, 0.773], ["O", 0.2344, 0.9321, 0.7285], ["O", 0.5632, 0.2593, 0.7318], ["Sm", 0.5332, 0.2661, 0.6377], ["O", 0.3503, 0.3951, 0.8552], ["N", 0.6922, 0.8715, 0.6188], ["Sm", 0.448, 0.3765, 0.7611], ["O", 0.0207, 0.4805, 0.7886], ["N", 0.2299, 0.2712, 0.7303], ["Sm", 0.9078, 0.9432, 0.6375], ["N", 0.5034, 0.6693, 0.9744], ["O", 0.1714, 0.7952, 0.9594], ["N", 0.6584, 0.7991, 0.7939], ["N", 0.7744, 0.323, 0.8495], ["Sm", 0.2429, 0.2846, 0.6394], ["O", 0.0945, 0.7505, 0.8493], ["O", 0.3813, 0.1519, 0.8441], ["Sm", 0.8991, 0.5993, 0.6384], ["Sm", 0.7628, 0.6873, 0.7649], ["Sm", 0.8061, 0.2285, 0.892], ["Sm", 0.8604, 0.9578, 0.8818], ["Sm", 0.2006, 0.6586, 0.8239], ["O", 0.0561, 0.2764, 0.9015], ["Sm", 0.0103, 0.4773, 0.7038], ["O", 0.5474, 0.9397, 0.7451], ["O", 0.6744, 0.4843, 0.6503], ["O", 0.4985, 0.9726, 0.9622], ["Sm", 0.6691, 0.1605, 0.7045], ["Sm", 0.6012, 0.6344, 0.6357], ["O", 0.3819, 0.6799, 0.6162], ["Sm", 0.8859, 0.5457, 0.8626], ["O", 0.2988, 0.1409, 0.9052], ["O", 0.8191, 0.7706, 0.6688], ["N", 0.7, 0.1936, 0.7887], ["O", 0.5386, 0.464, 0.915], ["Sm", 0.9053, 0.2646, 0.6429], ["N", 0.0162, 0.1566, 0.7898], ["O", 0.4013, 0.3459, 0.6739], ["Sm", 0.1369, 0.1701, 0.9318], ["N", 0.1247, 0.0401, 0.6757], ["O", 0.3287, 0.157, 0.7839], ["Sm", 0.9977, 0.8243, 0.9452]]}, "definitions": "The barrier for holes is the channel's valence edge less the insulator's, and that for electrons is the insulator's conduction edge less the channel's. By our own rule, the glass's valence edge passes over one filled level for every 20 anions, which in oxides usually puts it 0.2 to 0.7 eV under the highest, and with nitrogen can put it further. Its conduction edge passes over up to as many empty levels that are spread over fewer than ten atoms.", "notes_on_the_results": {"caveats": ["Half or more of this design's stacks partly crystallised, so its mean barriers aren't those of a wholly amorphous insulator."]}, "run_times": ["r²SCAN and HSE06 on the channel's crystal in our DFT code (4 atoms): 11 s on 16 vCPUs (Intel Xeon).", "melt, quench and vibrations of the glass with PET-MAD, 6 runs (95 atoms): 736 to 1,253 s each on 4 vCPUs (AMD EPYC, Intel Xeon).", "r²SCAN relaxation of the glass in our DFT code, 6 runs (95 atoms): 220 to 1,102 s each on 16 vCPUs (Intel Xeon).", "levels of the glass in our DFT code, once with HSE06 and twice with dielectric-dependent PBE0, 6 runs (95 atoms): 333 to 635 s each on 16 vCPUs (Intel Xeon).", "melt and quench of the insulator on the channel with PET-MAD, 10 runs (282 atoms): 790 to 1,438 s each on 16 vCPUs (AMD EPYC, Intel Xeon).", "r²SCAN relaxation of the stack in our DFT code, 10 runs (372 atoms): 877 to 1,433 s each on 16 vCPUs (Intel Xeon)."]}